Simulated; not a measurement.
{"formula": "LaAlNpO6", "space_group": "P-31c", "property": "magnetic ground state among collinear orders", "method": {"name": "r²SCAN+U (U = 1 eV on Np)", "program": "dft", "known_error": "Our tests don't give its error for the magnetic order of a compound of Np or Pu, and it can choose the wrong order, or give one to a crystal that really has none."}, "notes": ["The moments are spins alone, and a site's is that within a sphere whose radius is about 0.4 of its atom's shortest bond.", "The values with spin–orbit coupling rest on a further run, with no atom moved and the spins started along c. All the others leave it out. A small change in an actinide's spin doesn't show that the coupling matters little.", "The moments on neptunium are the spins alone, without the orbital moment, which opposes the spin and is usually as large or larger. The real moments on neptunium, and their order, may be quite different, or they may vanish.", "With spin–orbit coupling a gap in r²SCAN+U is usually too narrow, so it needn't be nearer the real one than the gap without."], "caution": "Some of these results are doubtful; see the notes after them.", "structure": {"cell": {"a": 5.255, "c": 10.439}, "sites": [["La", "2b", 0, 0, 0], ["Al", "2c", "1/3", "2/3", 0.25], ["Np", "2d", "2/3", "1/3", 0.25], ["O", "12i", 0.0197, 0.3754, 0.146]], "relaxed_in": "r²SCAN+U (U = 1 eV on Np)", "starting_structure": "a calculated one from the Alexandria database"}, "values": {"magnetic_order": "ferromagnetic", "kind_of_order_is_decided_in_this_method": false, "net_moment_μB_per_formula_unit": 1.0, "magnetisation_T": 0.093, "site_moments_μB": {"Np": 1.06, "O": -0.05}, "with_spin_orbit": {"sizes_of_spin_moments_μB": {"Np": 0.98}, "net_spin_moment_μB_per_formula_unit": 0.94}, "without_it_on_the_same_k_points": {"sizes_of_spin_moments_μB": {"Np": 1.06}, "net_spin_moment_μB_per_formula_unit": 1.0}, "list_of_orders": [{"order": "parallel spins", "energy_meV_per_magnetic_atom": 0}, {"order": "spins opposed in none of the Np–Np pairs at 5.26 Å and half at 6.04 Å", "energy_meV_per_magnetic_atom": 0.0}, {"order": "spins opposed in none of the Np–Np pairs at 5.26 Å and all at 6.04 Å", "energy_meV_per_magnetic_atom": 0.0}, {"order": "spins opposed in 2/3 of the Np–Np pairs at 5.26 Å and 1/3 at 6.04 Å", "energy_meV_per_magnetic_atom": 0.1}]}, "ground_state": {"method": "r²SCAN+U", "program": "dft", "energy_above_hull_meV_per_atom": 46}, "notes_on_the_results": {"notes": ["By their coarse meshes of k-points, the list's energies can be several meV off.", "The lowest orders that were compared lie within 1 meV per magnetic atom of each other, so in this method the crystal would order only below about 10 K, if at all, unless other pairs of spins couple more strongly.", "The magnetic order is undecided, since the lowest states are too close to rank with confidence. One of them has opposed spins and no net moment, and the values are for another.", "This is the lowest state found from seven collinear starts. The list's distances and energies, per Np, are from rougher runs with fewer k-points, on the structure relaxed from parallel spins. The gap depends on the order: in r²SCAN+U and on the same k-points, another state, with opposed spins and no net moment, has a gap that is 0.09 eV wider. The list leaves out further states, from +0.2 up.", "The electrons with a U may settle in several states, and this is the lowest that a search found in this cell."]}}